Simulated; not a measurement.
{"formula": "LaIr2GaSn", "space_group": "P4/nmm", "property": "relaxed structure and formation energy", "method": {"name": "r²SCAN", "program": "our DFT code", "known_error": "On alloys and other crystals with few anions or none in our tests, it missed measured formation enthalpies by 0.05 eV per atom and volumes by 1.5% on average. Its competing phases and elements may have used any of our builds. Put on one zero, their energies agreed within 0.13 meV per atom in nine of ten, but about one magnetic run in fifty ended in another state."}, "notes": ["The values with spin–orbit coupling rest on a further run, with no atom moved. All the others leave it out. In our tests on six compounds, our DFT code and VASP differed by 0.01 eV per atom on average in the coupling's effect on the formation energy.", "The hull is built from a list of measured and predicted phases of these elements, in the same method. Most of those were relaxed by a learned potential and then loosely by DFT, which in a few left the potential's cell as it was.", "In our tests the cohesive energies of 22 transition metals missed by 0.4 eV per atom on average, and a compound carries its elements' errors in proportion.", "The states at the Fermi level are averaged over about 0.1 eV.", "A label such as Ir1 counts that element's sites, in the structure's order.", "The formation energy is relative to double hcp La, fcc Ir, α-Ga and grey Sn.", "Our list of phases has no other structure of this formula, so none was compared.", "r²SCAN puts grey tin, the reference for Sn, about 0.1 eV per atom too far below white tin, the metal (against the real difference in Mehl et al., arXiv:2010.07168). So a metal's formation energy can be about 0.1 eV too high for each Sn atom, as our fit to measured intermetallics also finds, with a wide scatter. That changes its energy above the hull only where elemental Sn is a competing phase."], "values": {"formation_energy_eV_per_atom": -0.717, "energy_above_hull_meV_per_atom": 44, "cohesive_energy_eV_per_atom": 5.57, "band_gap_eV": 0.0, "states_at_fermi_level_per_eV_per_atom": 0.67, "unenhanced_sommerfeld_coefficient_mJ_per_K2_per_mol_of_atoms": 1.58, "density_g_per_cm3": 11.53, "volume_Å3_per_atom": 20.5, "magnetic_order": "none", "formation_energy_with_spin_orbit_eV_per_atom": -0.703, "band_gap_with_spin_orbit_eV": 0.0, "states_at_fermi_level_with_spin_orbit_per_eV_per_atom": 0.66, "dimensions_of_bonding": 3, "is_polar": false, "nearest_neighbours_Å": {"Ir–Ga": 2.53, "Ir–Sn": 2.62, "La–Ir": 3.36}, "neighbours": {"La": "8 Ir (4 at 3.36 and 4 at 3.54 Å), 4 Sn at 3.37 Å and 4 Ga at 3.38 Å", "Ir1": "4 Sn at 2.62 Å, 4 Ir at 3.10 Å and 4 La at 3.54 Å", "Ir2": "4 Ga at 2.53 Å, 1 Sn at 2.63 Å and 4 La at 3.36 Å", "Ga": "4 Ir at 2.53 Å, 4 Ga at 3.10 Å and 4 La at 3.38 Å", "Sn": "5 Ir (4 at 2.62 and 1 at 2.63 Å) and 4 La at 3.37 Å"}, "lowest_mixture_of_other_formulas": [{"formula": "LaIr3Ga2", "space_group": "P6/mmm", "share_of_atoms": 0.6, "formation_energy_eV_per_atom": -0.749, "structure_is_by_analogy": true}, {"formula": "LaIrSn2", "space_group": "Cmcm", "share_of_atoms": 0.4, "formation_energy_eV_per_atom": -0.779, "structure_is_by_analogy": true}], "energy_above_that_mixture_meV_per_atom": 44}, "structure": {"origin_choice": 2, "cell": {"a": 4.377, "c": 10.701}, "sites": [["La", "2c", 0.25, 0.25, 0.2597], ["Ir", "2a", 0.75, 0.25, 0], ["Ir", "2c", 0.25, 0.25, 0.6187], ["Ga", "2b", 0.75, 0.25, 0.5], ["Sn", "2c", 0.25, 0.25, 0.8647]], "relaxed_in": "r²SCAN", "before_relaxation": {"source": "a guess, made by putting other elements into a known structure and scaling its cell", "space_group": "P4/nmm", "origin_choice": 2, "cell": {"a": 4.381, "c": 10.902}, "sites": [["La", "2c", 0.25, 0.25, 0.2506], ["Ir", "2a", 0.75, 0.25, 0], ["Ir", "2c", 0.25, 0.25, 0.6465], ["Ga", "2b", 0.75, 0.25, 0.5], ["Sn", "2c", 0.25, 0.25, 0.8782]]}}, "notes_on_the_results": {"notes": ["DFT reaches this structure both by itself and after a learned potential has taken the relaxation's first steps. No distortion of lower symmetry was looked for, except any that an order of spins or orbitals brings, so the crystal may be unstable against one.", "No lower state came from starting with parallel or opposed spins."]}, "run_times": {"relaxation_and_ground_state": ["The learned potential PET-MAD, first guess at the structure, which DFT may not use (10 atoms): 10 s on 4 vCPUs (Intel Xeon).", "Our DFT code, r²SCAN single point, 9 runs (10 atoms): from 10 s (192 k-points, light settings) to 27 s (192 k-points, spin-polarised, light settings) on 4 vCPUs (AMD EPYC), summing to 2.8 min.", "Our DFT code, r²SCAN single point, 4 runs (20 atoms, spin-polarised, light settings): from 13 s (98 k-points) to 28 s (96 k-points) on 16 vCPUs, summing to 76 s.", "Our DFT code, r²SCAN relaxation (10 atoms, 196 k-points, 6 steps): 12 s on 16 vCPUs (AMD EPYC).", "Our DFT code, r²SCAN relaxation (10 atoms, 72 k-points, 6 steps): 18 s on 4 vCPUs (AMD EPYC).", "Our DFT code, r²SCAN single point with band energies (10 atoms, 256 k-points, bands at 121 k-points): 11 s on 16 vCPUs (AMD EPYC).", "Our DFT code, r²SCAN single point with density of states (10 atoms, 147 k-points, 1,176-point k-mesh for the density of states): 12 s on 16 vCPUs (AMD EPYC).", "Our DFT code, r²SCAN+SOC single point with density of states (10 atoms, 147 k-points, 1,176-point k-mesh for the density of states): 30 s on 16 vCPUs (AMD EPYC).", "Together these used 51 vCPU-minutes."]}}